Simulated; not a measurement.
{"formula": "La8PdZn2", "space_group": "C2/m", "property": "orbital make-up of the electronic states", "method": {"name": "r²SCAN, with Löwdin's projections of the states", "program": "our DFT code", "known_error": "In our tests on 61 crystals, our DFT code and VASP agreed within 0.05 eV on a centre and 1 point on a share nine times in ten, but another choice of orbitals often changes a share by 10 to 60% of itself, and typically moves a centre by 0.1 eV, or by 0.3 for an early metal's d and 0.7 for a metal's p."}, "notes": ["Our DFT code projects the states on free atoms' orbitals, made orthogonal by Löwdin's method, and our own script averages over energy, so counts and shares are approximate.", "A shell's centre is the mean energy of the middle 80% of its filled states, over all its element's atoms, and its marks are the means around their 10% and 90% points. Its count includes its share of the bonds, so a formally empty shell has one too.", "In our tests against measurement (in arXiv:1505.05245 and arXiv:2007.11150), r²SCAN put the d states of Zn and Cd 1.6 to 3.2 eV too high.", "Energies are from the Fermi level, and states are counted down to −12 eV, or −17 for La 5d and Zn 3d. A shell may have gaps between its marks, so its centre is a mean and needn't be a level. Weight in a distant band can pull a mark far out, and the centre too.", "Densities of states are of both spins, and are converged to about 5%, except beside narrow peaks and in dips. Those at the Fermi level are averaged over about 0.1 eV, so beside a steep edge they take in its tail.", "The rest of the states lies in shells that aren't named, such as most elements' outer s, or in no orbital, as between the atoms. Most metals' empty p shells aren't projected on, so their neighbours' counts and shares take in part of that weight.", "The d shell of La is wide enough to take in part of the neighbours' states, so its weight in the filled states and at the Fermi level can be too high.", "The f shell of La is empty in the free atom, so its count is mixed in from other states, and its weight in the filled states and at the Fermi level depends much on the projection."], "structure": {"cell": {"a": 18.746, "b": 5.308, "c": 6.92, "beta": 100.76}, "sites": [["La", "4i", 0.0896, 0, 0.4404], ["La", "4i", 0.1595, 0, 0.9504], ["La", "4i", 0.2982, 0, 0.6913], ["La", "4i", 0.4721, 0, 0.2146], ["Pd", "2a", 0, 0, 0], ["Zn", "4i", 0.3052, 0, 0.2563]], "relaxed_in": "r²SCAN", "starting_structure": "a calculated one from the Alexandria database"}, "values": {"filled_shells": {"La 5d": {"electrons_per_atom": 2.4, "centre_eV": -1.16, "lower_mark_eV": -3.5, "upper_mark_eV": -0.2}, "La 4f": {"electrons_per_atom": 0.1, "centre_eV": -0.92, "lower_mark_eV": -3.4, "upper_mark_eV": -0.1}, "Pd 4d": {"electrons_per_atom": 9.2, "centre_eV": -3.42, "lower_mark_eV": -3.6, "upper_mark_eV": -3.0}, "Zn 3d": {"electrons_per_atom": 9.9, "centre_eV": -7.07, "lower_mark_eV": -7.1, "upper_mark_eV": -7.0}}, "states_at_the_fermi_level_per_eV_per_atom": 0.99, "mean_states_per_eV_per_atom_in_ranges_from_the_fermi_level": {"−1.5 to 0 eV": 1.07, "−0.3 to 0 eV": 1.04, "0 to 0.3 eV": 0.9, "0 to 1.5 eV": 1.49}, "shares_at_the_fermi_level_percent": {"La 5d": 76, "La 4f": 9, "Pd 4d": 2, "the rest": 13}, "states_at_the_fermi_level_per_eV_per_atom_of_its_element": {"La 5d": 1.03, "La 4f": 0.12, "Pd 4d": 0.22, "Zn 3d": 0.018}}, "ground_state": {"method": "r²SCAN", "program": "our DFT code", "energy_above_hull_meV_per_atom": 35, "magnetic_order": "none"}, "notes_on_the_results": {"notes": ["Within 1.5 eV of the Fermi level the density of states, per eV and atom and averaged over about 0.1 eV, is highest (2.34) at the upper end of that range. Within 1.5 eV of the Fermi level it is lowest (0.85) at +0.20 eV."]}, "run_times": {"this_property": ["Our DFT code, r²SCAN single point with density of states (11 atoms, 294 k-points, 1,690-point k-mesh for the density of states): 1.9 min on 16 vCPUs (AMD EPYC)."]}}